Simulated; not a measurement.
{"formula": "KMnPaSe4", "space_group": "P2_1/m", "property": "altermagnetism and spin splitting", "method": {"name": "r²SCAN+rVV10", "program": "dft", "known_error": "Its classing of a given order agreed with a second analysis for all 137 antiferromagnets in our tests, so it is as sure as the calculated order and structure."}, "notes": ["These values belong to the calculated collinear order, which may well not be the real one, and another order would have others.", "The values leave out spin–orbit coupling.", "The remaining notes are on the crystal's structure and ground state.", "Few compounds of Pa have been made, so a missing competing phase is likelier than usual.", "Without a U, the gap in r²SCAN+rVV10 of a compound with moments on an open d shell can be several times too narrow.", "With spin–orbit coupling a gap in r²SCAN+rVV10 is usually too narrow, so it needn't be nearer the real one than the gap without.", "r²SCAN+rVV10 can choose the wrong magnetic order, or give one to a crystal that really has none."], "structure": {"cell": {"a": 6.74, "b": 6.767, "c": 8.983, "beta": 109.61}, "sites": [["K", "2e", 0.2611, 0.25, 0.4493], ["Mn", "2e", 0.7294, 0.25, 0.8247], ["Pa", "2e", 0.2689, 0.25, 0.9442], ["Se", "2e", 0.9431, 0.25, 0.6559], ["Se", "2e", 0.9689, 0.25, 0.0951], ["Se", "4f", 0.4683, 0.5147, 0.7922]], "relaxed_in": "r²SCAN+rVV10", "starting_structure": "a calculated one from the Alexandria database"}, "values": {"is_altermagnet": false, "largest_spin_moment_within_a_sphere_μB": 3.96}, "ground_state": {"method": "r²SCAN+rVV10", "program": "dft", "energy_above_hull_meV_per_atom": 60, "magnetic_order": "antiferromagnetic"}, "notes_on_the_results": {"notes": ["In the calculated order, spins are parallel out to 3.61 Å, and opposed in all of the Mn–Pa pairs at 3.97 Å and in all of the Pa–Pa pairs at 4.48 Å. The real crystal's pattern can be another.", "It isn't an altermagnet, since an inversion takes one spin's atoms to the other's, which makes the two spins' bands the same at every k-point. None of the orders that were searched is one."]}}